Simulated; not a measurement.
{"title": "Br* + H* → HBr(g), at the two atoms of the upper terrace's last dimer (Si–Br and Si–H) on Si(001)-2×1 with rebonded SB steps", "sort": "recombinative desorption", "process": "epitaxy on Si from the vapour, or its doping, pretreatment or contamination", "equation": "Br* + H* → HBr(g)", "surface": "Si(001)-2×1 with rebonded SB steps: a strip of the top layer, three dimers long, that repeats every eight surface spacings. The steps cross its dimer rows, and the lower terrace's first atoms are bonded to their edges. It is clean but for the reacting site. The site is the two atoms of the upper terrace's last dimer (Si and Si), of which the first bears Br and the second H. In the equation, * marks a group on the surface.", "series": [{"series": "recombinative desorption, as the reaction changes (crystal: Si; face: (001)-2×1 with rebonded SB steps; cover of the other sites: none; site: the two atoms of the upper terrace's last dimer)", "what_changes": "the reaction", "here": "Br* + H* → HBr(g), at the two atoms of the upper terrace's last dimer (Si–Br and Si–H)"}, {"series": "recombinative desorption, as the site changes (reaction: Br* + H* → HBr(g); crystal: Si; face: (001)-2×1 with rebonded SB steps; cover of the other sites: none)", "what_changes": "the site", "here": "at the two atoms of the upper terrace's last dimer (Si–Br and Si–H)"}, {"series": "recombinative desorption, as the cover of the other sites changes (reaction: Br* + H* → HBr(g); crystal: Si; face: (001)-2×1 with rebonded SB steps; at the two atoms of the upper terrace's last dimer (Si–Br and Si–H))", "what_changes": "the cover of the other sites", "here": "none"}, {"series": "recombinative desorption, as the site's atoms change (reaction: Br* + H* → HBr(g); crystal: Si; face: (001)-2×1 with rebonded SB steps; cover of the other sites: none; site: the two atoms of the upper terrace's last dimer)", "what_changes": "the site's atoms", "here": "at the two atoms of the upper terrace's last dimer (Si–Br and Si–H)"}], "method": {"slab": "The slab has 7 atomic layers, and was built at the bulk's r²SCAN+rVV10 lattice constants. Its lowest two layers are held, as is the underside's ending of H. The top's reconstruction and cover were chosen, and weren't tested against others. For this record DFT relaxed all but the 128 held atoms of the slab's 270 (Si₂₀₄H₆₅Br), in a periodic cell of 15.37 by 30.75 Å at 90° (4.73 nm²) that is 25 Å high.", "dft": "Plane-wave PAW DFT in our DFT code, with a cutoff of 510 eV (around which the plane waves fade out), the single k-point (0.25, 0.25), Gaussian smearing of 0.02 eV and a dipole correction. Each gas is one molecule in a box, at the same cutoff. Structures were converged on r²SCAN+rVV10's own forces, to 0.03 eV/Å unless a doubt says otherwise, by our optimiser, in which a learned potential only chooses the next point. Each energy is then a single point with a search for lower electronic states, magnetic ones included. The values in HSE06-D3(BJ), rev-vdW-DF2 and RPBE are such single points on r²SCAN+rVV10's structures, and not those methods' own minima or saddles. RPBE has no dispersion term, so can put a state that dispersion binds, as it does a large adsorbed molecule, far too high.", "search": "Paths were searched with the potential PET-MAD (PET-MAD-S 1.6, learned from r²SCAN without spin), with D3(BJ) added. From 3 choices of reacting atoms it relaxed 95 poses with the bonds half made, tried to climb from 5 of them to saddles, and drove the bonds from 10 other starts, and found 5 paths, repeats included. 2 of the lowest paths were then tried in DFT. The record gives one that runs downhill from the gas if there is one, and otherwise the lowest, preferring those without side reactions. A lower path, or another reaction altogether, may exist.", "zero_point_terms": "They are harmonic, from the vibrations of 8 atoms at and around the reacting bonds, with all the others held. Each is for r²SCAN+rVV10's own states, and needn't suit a method whose value is between others.", "warnings": "The optimiser's points go through the program's interface for dynamics, which can warn of a trajectory's energy whenever the search jumps to an unrelated structure. A real change of electronic state at a given structure shows against its single point, and is then listed as a doubt."}, "known_errors": ["This sort of step missed our check against measurements. Against 6 measured barriers to the desorption of H₂ from Si, Ge and diamond, and of HCl and HBr from Ge, with zero-point terms added and the lowest of our mechanisms for each, r²SCAN+rVV10 was off by 0.33 eV on average (15% of their mean size), and too high in 4. On the same structures the error was 0.34 eV (15%) in HSE06-D3(BJ), 0.43 eV (19%) in rev-vdW-DF2, 0.49 eV (21%) in RPBE. Of 8 differences over 0.3 eV between those cases, r²SCAN+rVV10 had the right sign in 8, and was off by 0.63 eV (39%) on average. Most of the references rest on desorption peaks with an assumed prefactor, and are uncertain by about 15%. The largest misses, on diamond, are each for one mechanism. ", "In 94 random steps of this kind, a second search with two to four times the tries found a path more than 0.1 eV lower, or one with no barrier, in 6, where barriers averaged 1.0 eV. Six slower ones hadn't ended, and neither search can find a mechanism that wasn't among its routes.", "On our structures, mostly of non-metals, VASP's single points repeated 133 of r²SCAN+rVV10's barriers to 0.008 eV on average (1% of their mean size), and 159 reaction energies to 0.012 eV (1%). A finer k-mesh moved such values by under 0.01 eV on average (under 1%), and by 0.17 eV at most.", "Energies are electronic ones, extrapolated to no smearing, with no zero-point, thermal or entropy terms and no spin–orbit coupling. They hold for this slab and coverage, and the slab's size wasn't varied for this case."], "doubts": ["Some of these results are doubtful; see the notes after them."], "reacting_bonds": {"site_and_mechanism": "the two groups join and leave", "bonds_to_form": ["Br270–H269"], "bonds_to_break": ["Si4–H269"], "pairs_that_the_search_drew_together": ["Si3–H269"], "bonds_free_to_break_or_stay": ["Si3–Br270"]}, "outcome": "No saddle was found. The atoms were dragged into the product's bonding, and fell out of it when they were let go. So as far as it was followed, the step needs only the rise to the products apart. The rest of the way to the gas wasn't calculated.", "values": [{"quantity": "rise with no saddle", "definition": "The energy of the products apart less that of the surface before the step. r²SCAN+rVV10 found no saddle on the way. The other methods didn't test for one.", "eV": {"r²SCAN+rVV10": 2.87, "HSE06-D3(BJ)": 2.89, "rev-vdW-DF2": 2.62, "RPBE": 2.34}, "agreement": "The slab's 3 methods with dispersion span 0.27 eV, or 9% of r²SCAN+rVV10's value.", "zero_point_term_to_add_eV": {"r²SCAN+rVV10": -0.09}}, {"quantity": "reaction energy", "definition": "The energy of the products apart less that of the surface before the step. It's negative where the step releases energy. The surface after is the lowest of 3 relaxed forms.", "eV": {"r²SCAN+rVV10": 2.87, "HSE06-D3(BJ)": 2.89, "rev-vdW-DF2": 2.62, "RPBE": 2.34}, "agreement": "The slab's 3 methods with dispersion agree on the sign, and span 0.27 eV, or 9% of r²SCAN+rVV10's value. RPBE, without dispersion, has the same sign as r²SCAN+rVV10.", "zero_point_term_to_add_eV": {"r²SCAN+rVV10": -0.09}}], "notes": ["HSE06-D3(BJ)'s values are less sure, since the program warned of the surface before the step and the surface after the step (dispersion reference change)."], "states": {"about": "All of these are r²SCAN+rVV10's, unless a key names another method. An atom's number is its place in the cell, and a bonded neighbour is any atom within about 1.3 times the sum of the covalent radii, which at a saddle can be a mere contact. Energies count from the surface before the step, with any arriving gas far away. Stiff vibrations are the harmonic ones above 1300 cm⁻¹, of the atoms around the reacting bonds alone. Bader's charges are left out where their basins were doubtful, and on a slab with covalent bonds between like atoms, where their signs can mislead. Löwdin's are on another scale, and are too positive by the electrons that their orbitals miss, as their mean shows. A slab's gap and edges are those of the whole thin slab at its k-points, surface states and underside included, so they aren't the material's own. Those points omit Γ, so they can overstate even the slab's gap, and serve only to compare states. Where a molecule has no bound empty level, its LUMO is a state of its box. The dipole is the whole cell's, and is positive where its positive end is on top.", "in_order": [{"state": "the surface before the step", "is": "a minimum", "energy_eV": 0.0, "lengths_Å": {"Br270–H269": 3.73, "Si4–H269": 1.49, "Si3–H269": 3.21, "Si3–Br270": 2.25}, "stiff_vibrations_per_cm": [2167], "bonded_neighbours_Å": {"Si3": "Br270 2.25, Si4 2.42, Si27 2.43, Si31 2.46", "Si4": "H269 1.49, Si28 2.42, Si3 2.42, Si32 2.44", "H269": "Si4 1.49", "Br270": "Si3 2.25"}, "loewdin_charges_e": {"Si3": 0.3, "Si4": 0.16, "H269": -0.03, "Br270": -0.19, "mean of all atoms": 0.04}, "gap_eV": {"r²SCAN+rVV10": 0.39, "HSE06-D3(BJ)": 0.67}, "band_edges_from_the_vacuum_eV": {"r²SCAN+rVV10": {"highest_filled": -5.08, "lowest_empty": -4.68}, "HSE06-D3(BJ)": {"highest_filled": -5.18, "lowest_empty": -4.51}}, "dipole_e_Å": -0.45}, {"state": "the path's start", "is": "a minimum", "energy_eV": 0.0, "lengths_Å": {"Br270–H269": 3.73, "Si4–H269": 1.49, "Si3–H269": 3.21, "Si3–Br270": 2.25}}, {"state": "the path's end", "is": "no minimum, but the point to which the atoms were dragged", "energy_eV": 2.84, "lengths_Å": {"Br270–H269": 1.42, "Si4–H269": 3.49, "Si3–H269": 3.67, "Si3–Br270": 4.41}}, {"state": "the surface after the step", "is": "a minimum", "bonded_neighbours_Å": {"Si3": "Si4 2.31, Si27 2.35, Si31 2.43, Si59 2.86", "Si4": "Si3 2.31, Si28 2.44, Si32 2.46"}, "loewdin_charges_e": {"Si3": 0.18, "Si4": -0.09, "mean of all atoms": 0.04}, "gap_eV": {"r²SCAN+rVV10": 0.39, "HSE06-D3(BJ)": 0.66}, "band_edges_from_the_vacuum_eV": {"r²SCAN+rVV10": {"highest_filled": -5.05, "lowest_empty": -4.66}, "HSE06-D3(BJ)": {"highest_filled": -5.15, "lowest_empty": -4.49}}, "dipole_e_Å": -0.38, "other_bonds_since_the_reactants": "Si1–Si57, Si9–Si69 and Si11–Si71 formed, and Si2–Si57, Si10–Si69 and Si12–Si71 parted"}, {"state": "the leaving gas", "is": "a molecule of HBr", "lengths_Å": {"Br270–H269": 1.42}, "stiff_vibrations_per_cm": [2638], "bonded_neighbours_Å": {"H269": "Br270 1.42", "Br270": "H269 1.42"}, "loewdin_charges_e": {"H269": 0.22, "Br270": -0.14, "mean of all atoms": 0.04}, "homo_lumo_gap_eV": {"r²SCAN+rVV10": 6.8, "HSE06-D3(BJ)": 7.31}}]}, "structures": {"about": "Positions in Å of the reacting groups and the atoms that hold them, with the vacuum along +z. The slab is periodic in its plane, so two bonded atoms may be printed a cell apart. The minima and saddles are r²SCAN+rVV10's.", "the path's start": "Si3 8.40 15.02 14.90; Si4 10.83 14.97 14.92; Si27 7.74 13.13 13.52; Si28 11.45 13.05 13.60; Si31 7.80 17.14 13.80; Si32 11.43 17.07 13.82; Si59 9.63 13.39 12.16; H269 11.27 15.01 16.34; Br270 7.60 15.03 17.00", "the surface after the step": "Si3 8.66 14.95 14.41; Si4 10.89 15.02 15.02; Si27 7.73 12.93 13.62; Si28 11.50 13.16 13.57; Si31 7.79 17.13 13.80; Si32 11.43 17.10 13.83; Si59 9.60 13.39 12.20"}, "notes_on_the_results": {"doubts": ["Each slab's structure was made without spin, and wasn't made again where a single point found a lower state, to keep the steps buckled. ", "By the surface after the step, Si1–Si57, Si9–Si69 and Si11–Si71 formed, and Si2–Si57, Si10–Si69 and Si12–Si71 parted too. The equation doesn't show that, and the energies include it.", "Another proposed path, which might be lower, came to nothing in DFT. The path has a hump, at which no saddle was found."]}, "run_times": ["relaxations with the learned potential PET-MAD and D3(BJ) (270 atoms): 95 s on 8 vCPUs (Intel Xeon).", "r²SCAN+rVV10 relaxation in our DFT code, with the learned potential PET-MAD choosing the steps, 6 runs (268 to 270 atoms): 398 to 2,400 s each on 16 vCPUs (AMD EPYC, Intel Xeon).", "a run of our DFT code that needed more memory, 11 runs (268 to 270 atoms): 192 to 926 s each on 16 vCPUs (AMD EPYC, Intel Xeon, Intel Xeon 6975P-C, Intel Xeon Platinum 8488C).", "r²SCAN+rVV10 single point in our DFT code, with a search for lower electronic states, 9 runs (268 to 270 atoms): 732 to 7,261 s each on 32 vCPUs (AMD EPYC 9755, Intel Xeon).", "search for the step's paths with the learned potential PET-MAD and D3(BJ) (270 atoms): 8,536 s on 16 vCPUs (AMD EPYC).", "r²SCAN+rVV10 search for saddles and their ends in our DFT code, with the learned potential PET-MAD choosing the steps (270 atoms): 20,675 s on 16 vCPUs (Intel Xeon).", "r²SCAN+rVV10 relaxation of a molecule in our DFT code, with the learned potential PET-MAD choosing the steps (2 atoms): 19 s on 8 vCPUs (Intel Xeon).", "r²SCAN+rVV10 single point of a molecule in our DFT code, with a search for lower electronic states (2 atoms): 20 s on 8 vCPUs (Intel Xeon).", "rev-vdW-DF2 single point of a molecule in our DFT code, with a search for lower electronic states (2 atoms): 23 s on 8 vCPUs (Intel Xeon).", "RPBE single point of a molecule in our DFT code, with a search for lower electronic states (2 atoms): 9 s on 8 vCPUs (AMD EPYC).", "HSE06-D3(BJ) single point of a molecule in our DFT code, with a search for lower electronic states (2 atoms): 22 s on 8 vCPUs (Intel Xeon).", "rev-vdW-DF2 single point in our DFT code, with a search for lower electronic states, 2 runs (268 to 270 atoms): 315 to 715 s each on 32 vCPUs (Intel Xeon).", "RPBE single point in our DFT code, with a search for lower electronic states, 2 runs (268 to 270 atoms): 399 to 530 s each on 16 vCPUs (AMD EPYC).", "HSE06-D3(BJ) single point in our DFT code, with a search for lower electronic states, 2 runs (268 to 270 atoms): 64 to 77 s each on one H100.", "r²SCAN+rVV10 force constants by finite differences in our DFT code, 2 runs (268 to 270 atoms): 1,404 to 1,797 s each on 16 vCPUs (AMD EPYC, Intel Xeon).", "r²SCAN+rVV10 force constants by finite differences in our DFT code (2 atoms): 28 s on 8 vCPUs (AMD EPYC)."]}